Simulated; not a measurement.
{"material": "Cr(110) on W₂C(101) (ζ-Fe₂N structure)", "family": "metal films on conducting carbides and nitrides", "design": {"metal": "Cr(110)", "substrate": "W2C(101)"}, "interface": "Cr(110) on W₂C(101) (ζ-Fe₂N structure)", "metal_structure": "bcc", "model": "A clean film on a clean face, at 0 K. It is strained to a common cell with at least six of its atoms to a layer, and never to a smaller one or a multiple of that, even where the two lattices match, so it usually meets the face at many different sites. The work of adhesion is the work to part them, or twice the metal's surface energy if that is less. The contact angle follows from it by the Young–Dupré equation.", "method": "r²SCAN+rVV10 with PAW at 450 eV, in our DFT code. The learned potential PET-MAD searched for the face's reconstruction and the film's placing, and DFT relaxed the lowest that it found, with the ceramic's lower half held and the film's outer layers rigid. There is no dipole correction. Each material's crystal and surface energy, and an insulator's band edges, were calculated once beforehand, and aren't among this design's timed runs.", "check_against_measurements": {"summary": "The work of adhesion was compared with published wetting, mostly read at second hand (Samsonov 1980, Xiao 1996, Nicholas 1998, Frage 2002, and others). Nearly all is of liquid drops, whose works were divided by 0.78, the median ratio of the liquids' measured tensions to the calculated surface energies. Only six pairs on these crystals were scored, too few for a verdict. Changes between Ag, Cu, Co and Ni on TiN were 0.89 J/m² off, against 1.68 for predicting none. The one change of substrate was 2.7 J/m² off, against a single doubtful angle for Co on ZrN, so the least change is supported only for a change of metal. On TiN and TiC, Ag, Cu, Co and Sn came out 0.5 to 1.2 J/m² too high. Pairs that reacted in the laboratory or were disputed were left out, though some are allowed here, such as Co on TiC. The angle was not scored, and the height is unchecked. Those six are all on the rock salt structure. Two that were found later, Cu on Mo₂C and Ag on Ti₂SnC, were missed by 0.1 and 0.2 J/m². The second was calculated to wet fully, so its value is just twice silver's surface energy. The other structures are unchecked, as are films of Sb, Bi and compounds.", "properties": {"work of adhesion": {"bar": "missed, with an error in a change of 1.30 J/m² where at most 0.45 was allowed, on 4 independent changes where 8 were needed", "least_change_taken_as_resolved": "1.5 J/m²"}}}, "warnings": ["This method makes chromium far too magnetic, with 2.4 to 2.8 μB inside test films and a lattice constant of 2.945 Å in our DFT code, and 2.7 μB and 2.950 Å for the crystal in VASP, against a measured 0.62 μB and 2.884 Å (as quoted by Harris-Lee et al. 2021, arXiv:2103.02532). Held nonmagnetic, in cells of other strains, its surface energy was a quarter higher, and its work to part about 0.1 J/m² higher on three oxides and 1.0 higher on one nitride. So its values needn't be real chromium's.", "The pair was screened for reactions by a potential with no spin, which can miss this metal's."], "work_of_adhesion_J_per_m2": 4.3, "work_to_part_J_per_m2": 4.3, "work_to_part_before_sides_relax_J_per_m2": 4.97, "work_to_part_by_PET_MAD_J_per_m2": 4.96, "given_back_as_sides_relax_J_per_m2": {"film": 0.23, "ceramic": 0.44}, "contact_angle_degrees": 68, "metal_surface_energy_J_per_m2": 3.13, "ceramic_surface_energy_mean_of_both_faces_J_per_m2": 3.32, "first_layer_above_highest_ceramic_atom_angstrom": 1.38, "first_layer_to_nearest_ceramic_atom": {"Cr–W": {"least_angstrom": 2.4, "mean_angstrom": 2.68, "film_atoms": 14, "film_atoms_near_the_least": 10, "near_means_within_angstrom": 0.35}, "Cr–C": {"least_angstrom": 2.02, "mean_angstrom": 2.48, "film_atoms": 14, "film_atoms_near_the_least": 9, "near_means_within_angstrom": 0.35}}, "in_the_top_angstrom_of_a_cell_of_the_bare_face": "2 C and 4 W", "area_angstrom2": 85.1, "film_principal_strains": [0.0518, -0.0582], "angle_as_laid_between_film_shortest_in_plane_bond_and_face_shortest_repeat_degrees": 34.8, "k_mesh": [3, 3, 1], "crystals": ["W₂C is indexed in Pbcn, with a = 4.710 Å, b = 6.064 Å, c = 5.195 Å, as DFT relaxed it. It started from the Materials Project's entry mp-2034, which PET-MAD relaxed first."], "structure_relaxed_by_PET_MAD": {"cell_angstrom": [[-7.013, 6.064, 0.0], [-7.013, -6.064, 0.0], [0.0, 0.0, 27.946]], "elements": ["W", "W", "W", "W", "C", "C", "C", "C", "W", "W", "W", "W", "W", "W", "W", "W", "C", "C", "C", "C", "W", "W", "W", "W", "W", "W", "W", "W", "C", "C", "C", "C", "W", "W", "W", "W", "W", "W", "W", "W", "C", "C", "C", "C", "W", "W", "W", "W", "W", "W", "W", "W", "C", "C", "C", "C", "W", "W", "W", "W", "W", "W", "W", "W", "C", "C", "C", "C", "W", "W", "W", "W", "Cr", "Cr", "Cr", "Cr", "Cr", "Cr", "Cr", "Cr", "Cr", "Cr", "Cr", "Cr", "Cr", "Cr", "Cr", "Cr", "Cr", "Cr", "Cr", "Cr", "Cr", "Cr", "Cr", "Cr", "Cr", "Cr", "Cr", "Cr", "Cr", "Cr", "Cr", "Cr", "Cr", "Cr", "Cr", "Cr", "Cr", "Cr", "Cr", "Cr", "Cr", "Cr", "Cr", "Cr", "Cr", "Cr", "Cr", "Cr", "Cr", "Cr", "Cr", "Cr", "Cr", "Cr", "Cr", "Cr"], "positions_angstrom": [[-6.372, 2.267, 5.741], [-6.372, -3.797, 5.741], [-6.339, 5.299, 5.764], [-6.339, -0.765, 5.764], [-8.369, -0.767, 5.712], [-1.356, -0.767, 5.712], [-4.879, 3.778, 5.5], [-4.879, -2.286, 5.5], [-10.357, -0.906, 6.175], [-3.344, -0.906, 6.175], [-3.362, 2.391, 6.168], [-10.374, 2.391, 6.168], [-8.213, -2.298, 7.194], [-8.213, 3.766, 7.194], [-1.197, 0.742, 7.227], [-8.21, 0.742, 7.227], [-3.292, 0.749, 7.456], [-10.305, 0.749, 7.456], [-8.389, 2.243, 5.686], [-8.389, -3.821, 5.686], [-5.376, 0.762, 7.699], [-12.389, 0.762, 7.699], [-5.358, 3.75, 7.8], [-5.358, -2.315, 7.8], [-3.115, 2.262, 8.934], [-10.128, 2.262, 8.934], [-10.125, -0.756, 8.939], [-3.112, -0.756, 8.939], [-8.67, -2.296, 9.224], [-8.67, 3.768, 9.224], [-12.188, -0.734, 9.216], [-5.175, -0.734, 9.216], [-7.24, -0.745, 9.477], [-7.24, 5.319, 9.477], [-7.198, -3.777, 9.523], [-7.198, 2.287, 9.523], [-5.034, 3.755, 10.649], [-5.039, -2.305, 10.656], [-5.009, 0.732, 10.736], [-12.008, 0.723, 10.742], [-7.113, -5.307, 10.932], [-7.105, 0.753, 10.972], [-3.597, 2.283, 11.06], [-10.617, 2.267, 11.026], [-2.205, 0.736, 11.232], [-9.193, 0.742, 11.276], [-9.139, -2.274, 11.285], [-9.143, 3.739, 11.263], [-6.998, 2.287, 12.46], [-7.029, -3.771, 12.382], [-6.958, 5.291, 12.346], [-6.957, -0.753, 12.447], [-9.028, -0.728, 12.798], [-2.021, -0.816, 12.67], [-5.474, 3.77, 12.655], [-5.509, -2.289, 12.667], [-11.118, -0.701, 13.038], [-4.087, -0.758, 13.045], [-4.004, 2.268, 13.157], [-11.08, 2.269, 13.12], [-8.928, -2.348, 14.147], [-8.858, 3.73, 14.157], [-1.812, 0.69, 14.073], [-8.888, 0.871, 14.21], [-7.687, -3.811, 15.018], [-7.389, 2.246, 14.9], [-3.741, 0.685, 14.865], [-10.951, 0.637, 14.776], [-5.854, 0.784, 14.503], [-13.067, 0.802, 14.482], [-6.082, 3.939, 14.601], [-6.088, -2.377, 14.659], [-16.287, 1.584, 16.382], [-12.137, -0.427, 16.431], [-15.153, 3.944, 16.521], [-17.146, -1.033, 16.13], [-13.222, -3.159, 16.677], [-18.049, -3.846, 16.063], [-21.322, 0.505, 16.513], [-17.771, 3.537, 16.426], [-13.583, 1.912, 16.675], [-9.674, -0.063, 16.404], [-18.689, 0.983, 16.676], [-14.731, -0.725, 16.35], [-19.639, -1.468, 16.723], [-15.722, -3.416, 16.506], [-18.178, 2.284, 18.466], [-14.202, 0.519, 18.391], [-17.209, 4.836, 18.396], [-19.187, -0.305, 18.529], [-15.248, -2.044, 18.359], [-13.171, 3.149, 18.497], [-16.251, -4.668, 18.404], [-15.71, 2.694, 18.461], [-11.655, 0.957, 18.387], [-21.748, -0.774, 18.457], [-16.678, 0.085, 18.388], [-12.717, -1.639, 18.433], [-17.684, -2.501, 18.365], [-20.74, 1.788, 18.532], [-16.205, 1.396, 20.364], [-12.197, -0.337, 20.364], [-15.203, 3.995, 20.364], [-17.206, -1.204, 20.364], [-13.199, -2.936, 20.364], [-18.208, -3.802, 20.364], [-21.214, 0.529, 20.364], [-17.707, 3.562, 20.364], [-13.7, 1.829, 20.364], [-9.693, 0.096, 20.364], [-18.709, 0.962, 20.364], [-14.702, -0.77, 20.364], [-19.711, -1.637, 20.364], [-15.704, -3.369, 20.364], [-18.208, 2.262, 22.446], [-14.201, 0.529, 22.446], [-17.206, 4.861, 22.446], [-19.21, -0.337, 22.446], [-15.203, -2.07, 22.446], [-13.199, 3.128, 22.446], [-16.205, -4.669, 22.446], [-15.704, 2.695, 22.446], [-11.696, 0.962, 22.446], [-21.714, -0.77, 22.446], [-16.706, 0.096, 22.446], [-12.698, -1.637, 22.446], [-17.707, -2.503, 22.446], [-20.713, 1.829, 22.446]]}, "structure_relaxed_by_DFT": {"cell_angstrom": [[-7.013, 6.064, 0.0], [-7.013, -6.064, 0.0], [0.0, 0.0, 27.946]], "elements": ["W", "W", "W", "W", "C", "C", "C", "C", "W", "W", "W", "W", "W", "W", "W", "W", "C", "C", "C", "C", "W", "W", "W", "W", "W", "W", "W", "W", "C", "C", "C", "C", "W", "W", "W", "W", "W", "W", "W", "W", "C", "C", "C", "C", "W", "W", "W", "W", "W", "W", "W", "W", "C", "C", "C", "C", "W", "W", "W", "W", "W", "W", "W", "W", "C", "C", "C", "C", "W", "W", "W", "W", "Cr", "Cr", "Cr", "Cr", "Cr", "Cr", "Cr", "Cr", "Cr", "Cr", "Cr", "Cr", "Cr", "Cr", "Cr", "Cr", "Cr", "Cr", "Cr", "Cr", "Cr", "Cr", "Cr", "Cr", "Cr", "Cr", "Cr", "Cr", "Cr", "Cr", "Cr", "Cr", "Cr", "Cr", "Cr", "Cr", "Cr", "Cr", "Cr", "Cr", "Cr", "Cr", "Cr", "Cr", "Cr", "Cr", "Cr", "Cr", "Cr", "Cr", "Cr", "Cr", "Cr", "Cr", "Cr", "Cr"], "positions_angstrom": [[-6.372, 2.267, 5.741], [-6.372, -3.797, 5.741], [-6.339, 5.299, 5.764], [-6.339, -0.765, 5.764], [-8.369, -0.767, 5.712], [-1.356, -0.767, 5.712], [-4.879, 3.778, 5.5], [-4.879, -2.286, 5.5], [-10.357, -0.906, 6.175], [-3.344, -0.906, 6.175], [-3.362, 2.391, 6.168], [-10.374, 2.391, 6.168], [-8.213, -2.298, 7.194], [-8.213, 3.766, 7.194], [-1.197, 0.742, 7.227], [-8.21, 0.742, 7.227], [-3.292, 0.749, 7.456], [-10.305, 0.749, 7.456], [-8.389, 2.243, 5.686], [-8.389, -3.821, 5.686], [-5.376, 0.762, 7.699], [-12.389, 0.762, 7.699], [-5.358, 3.75, 7.8], [-5.358, -2.315, 7.8], [-3.115, 2.262, 8.934], [-10.128, 2.262, 8.934], [-10.125, -0.756, 8.939], [-3.112, -0.756, 8.939], [-8.67, -2.296, 9.224], [-8.67, 3.768, 9.224], [-12.188, -0.734, 9.216], [-5.175, -0.734, 9.216], [-7.24, -0.745, 9.477], [-7.24, 5.319, 9.477], [-7.198, -3.777, 9.523], [-7.198, 2.287, 9.523], [-5.022, 3.75, 10.634], [-5.021, -2.301, 10.661], [-4.997, 0.719, 10.748], [-12.006, 0.724, 10.747], [-7.104, -5.314, 10.927], [-7.096, 0.75, 10.96], [-3.587, 2.276, 11.047], [-10.609, 2.266, 11.043], [-2.182, 0.735, 11.219], [-9.187, 0.74, 11.26], [-9.16, -2.255, 11.273], [-9.155, 3.76, 11.259], [-7.031, 2.319, 12.406], [-7.04, -3.72, 12.325], [-6.959, 5.326, 12.389], [-6.954, -0.715, 12.472], [-9.016, -0.719, 12.793], [-2.018, -0.778, 12.677], [-5.502, 3.788, 12.618], [-5.506, -2.27, 12.674], [-11.103, -0.669, 12.989], [-4.09, -0.708, 13.035], [-4.017, 2.317, 13.131], [-11.049, 2.307, 13.14], [-8.871, -2.414, 14.061], [-8.832, 3.688, 14.065], [-1.83, 0.8, 14.041], [-8.866, 0.872, 14.201], [-7.724, -3.85, 15.186], [-7.382, 2.269, 14.906], [-3.775, 0.708, 14.825], [-10.949, 0.636, 14.74], [-5.863, 0.826, 14.476], [-13.084, 0.816, 14.444], [-6.042, 3.866, 14.575], [-6.186, -2.452, 14.618], [-16.308, 1.438, 16.519], [-12.14, -0.419, 16.524], [-15.177, 3.915, 16.64], [-17.284, -1.134, 16.128], [-13.214, -3.124, 16.787], [-18.155, -3.867, 16.144], [-21.28, 0.461, 16.647], [-17.782, 3.526, 16.527], [-13.622, 1.83, 16.823], [-9.685, -0.013, 16.528], [-18.728, 0.943, 16.782], [-14.696, -0.759, 16.432], [-19.699, -1.584, 16.824], [-15.702, -3.392, 16.6], [-18.203, 2.241, 18.722], [-14.212, 0.491, 18.684], [-17.219, 4.82, 18.66], [-19.223, -0.344, 18.755], [-15.226, -2.09, 18.654], [-13.199, 3.115, 18.757], [-16.237, -4.704, 18.645], [-15.716, 2.666, 18.702], [-11.669, 0.927, 18.652], [-21.754, -0.796, 18.711], [-16.704, 0.061, 18.621], [-12.713, -1.663, 18.678], [-17.695, -2.529, 18.613], [-20.747, 1.782, 18.758], [-16.216, 1.371, 20.77], [-12.209, -0.362, 20.77], [-15.214, 3.97, 20.77], [-17.218, -1.228, 20.77], [-13.21, -2.961, 20.77], [-18.22, -3.827, 20.77], [-21.225, 0.504, 20.77], [-17.719, 3.537, 20.77], [-13.711, 1.804, 20.77], [-9.704, 0.071, 20.77], [-18.72, 0.938, 20.77], [-14.713, -0.795, 20.77], [-19.722, -1.662, 20.77], [-15.715, -3.394, 20.77], [-18.22, 2.237, 22.853], [-14.212, 0.504, 22.853], [-17.218, 4.836, 22.853], [-19.221, -0.362, 22.853], [-15.214, -2.095, 22.853], [-13.21, 3.103, 22.853], [-16.216, -4.694, 22.853], [-15.715, 2.67, 22.853], [-11.708, 0.938, 22.853], [-21.726, -0.795, 22.853], [-16.717, 0.071, 22.853], [-12.71, -1.662, 22.853], [-17.719, -2.528, 22.853], [-20.724, 1.804, 22.853]]}, "notes_on_the_results": {"warnings": ["The ceramic's top, from which the height is taken, is at its highest C, and 0.35 Å above the bare face's. Of the atoms in its outer 1 Å, 3 of 4 C have risen by 0.21 to 0.35 Å and 2 of 8 W have risen by 0.12 to 0.13 Å. The rest have kept their heights within 0.1 Å."]}, "run_times": ["search of a film's placings with PET-MAD (128 atoms): 100 s on 16 vCPUs (AMD EPYC).", "r²SCAN+rVV10 relaxation of a slab in our DFT code (128 atoms): 641 s on 60 vCPUs (AMD EPYC).", "r²SCAN+rVV10 relaxation of a slab in our DFT code, 5 runs (56 to 72 atoms): 87 to 463 s each on 16 vCPUs (AMD EPYC, Intel Xeon)."]}